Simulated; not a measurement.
{"formula": "NaAgIn2S4", "space_group": "I-4", "property": "effective masses", "method": {"name": "r²SCAN+rVV10 without spin–orbit coupling or phonons, as the bare bands' conductivity masses, averaged over each edge's carriers at 300 K", "program": "The DFT code and BoltzTraP2 26.3.1", "known_error": "In our tests against HSE06 with spin–orbit coupling, r²SCAN's mean masses were 8% off for the electrons of 12 semiconductors and 13% off for the holes of nine, which were mostly too light."}, "notes": ["A carrier's mass is the harmonic mean over directions.", "The distance to the next band is the least at one k-point, among the states within 0.1 eV of the edge.", "The remaining notes are on the crystal's structure and ground state.", "r²SCAN+rVV10 puts Cu's and Ag's filled d levels too high, so such a compound's gap is typically 0.6 to 1.1 eV too narrow, and can close."], "values": {"electron_mass_mₑ": 0.22, "electron_density_of_states_mass_mₑ": 0.21, "effective_density_of_conduction_states_at_300_K_per_cm3": 2.4e+18, "conduction_bottom_at": "Γ", "distance_to_the_next_conduction_band_eV": 1.8, "hole_mass_mₑ": 1.4, "hole_masses_by_direction_mₑ": {"in the ab plane": 1.9, "along c": 0.95}, "hole_density_of_states_mass_mₑ": 1.4, "effective_density_of_valence_states_at_300_K_per_cm3": 4.2e+19, "valence_top_at": "Γ", "distance_to_the_next_valence_band_eV": 0.18}, "structure": {"cell": {"a": 6.087, "c": 10.891}, "sites": [["Na", "2a", 0, 0, 0], ["Ag", "2c", 0, 0.5, 0.25], ["In", "2b", 0, 0, 0.5], ["In", "2d", 0, 0.5, 0.75], ["S", "8g", 0.2277, 0.2416, 0.6294]], "relaxed_in": "r²SCAN+rVV10", "starting_structure": "a calculated one from the Open Quantum Materials Database"}, "ground_state": {"method": "r²SCAN+rVV10", "program": "dft", "energy_above_hull_meV_per_atom": 45, "magnetic_order": "none"}, "run_times": {"this_property": ["r²SCAN+rVV10 single point with band energies, 2 runs (8 atoms, 4×4×4 k-mesh): 18 s (bands at 39 k-points) and 21 s (bands at 80 k-points) on 4 vCPUs (Intel Xeon).", "r²SCAN+rVV10 single point with band energies, 4 runs (8 atoms, 4×4×4 k-mesh): from 14 s (bands at 234 k-points) to 27 s (bands at 320 k-points) on 16 vCPUs, summing to 83 s.", "BoltzTraP2, band interpolation and Boltzmann transport (8 atoms, 4 bands, 594 irreducible k-points): 22 s on 4 vCPUs (AMD EPYC).", "Together these used 26 vCPU-minutes."]}}